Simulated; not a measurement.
{"formula": "La6P2Te3S", "space_group": "C2/m", "property": "surface energy and work function", "of": {"face": "(1 1 -2)", "termination": "3 La, with P2Te3S at 0.14 Å beneath it as cut"}, "method": {"name": "r²SCAN+rVV10 on a slab", "program": "dft", "known_error": "In our r²SCAN tests, work functions were 0.2 eV too low on average and up to 0.7 (37 faces of 16 crystals), and five elements' mean surface energies within 21% of measurement; compounds' are untested."}, "notes": ["The surface stress is rough: in our test on one face of a metal, it went from 0.8 to 1.9 N/m with the mesh and the thickness.", "The slab is bare and stoichiometric. A learned potential (PET-OMat) chose its cut and starting positions, from which r²SCAN+rVV10 relaxed it. A reconstruction may have been missed, and no other thickness was tried.", "The values leave out spin–orbit coupling."], "values": {"surface_energy_J_per_m2": 0.72, "work_function_eV": 2.72, "tensile_surface_stress_averaged_over_directions_N_per_m": 1.0, "outer_atoms_move_out_from_slab_middle_A": {"La": -0.18}}, "structure": {"cell": {"a": 19.37, "b": 4.34, "c": 8.921, "beta": 105.58}, "sites": [["La", "4i", 0.1597, 0, 0.6036], ["La", "4i", 0.1744, 0, 0.0643], ["La", "4i", 0.4916, 0, 0.268], ["P", "4i", 0.3337, 0, 0.1677], ["Te", "2a", 0, 0, 0], ["Te", "4i", 0.3336, 0, 0.6662], ["S", "2c", 0, 0, 0.5]], "relaxed_in": "r²SCAN+rVV10", "starting_structure": "a calculated one from the Alexandria database", "slab": {"atoms": 48, "thickness_A": 12.4, "surface_cell": {"a": 9.93, "b": 12.45, "gamma": 70.1}}}, "ground_state": {"method": "r²SCAN+rVV10", "program": "dft", "energy_above_hull_meV_per_atom": 1, "magnetic_order": "none"}, "notes_on_the_results": {"notes": ["The cut breaks 5.2 La–Te (3.27 Å), 3.4 La–P (2.96 to 2.97 Å) and 1.7 La–S (2.97 Å) bonds per nm², for the two new faces together."]}, "run_times": {"this_property": ["The learned potential PET-OMat, first guess at the structure, which DFT may not use (12 atoms): 7 s on 4 vCPUs (Intel Xeon).", "The learned potential PET-OMat, screening and relaxations of candidate slabs, 3 runs (at most 112 atoms): from 30 s (1 face) to 4.4 min (16 faces) on 16 vCPUs, summing to 5.6 min.", "r²SCAN+rVV10 relaxation in a fixed cell, 5 runs (cell with vacuum): from 45 s (24 atoms, 45 k-points, 4 steps) to 2.4 min (24 atoms, 36 k-points, 4 steps) on 16 vCPUs, summing to 7.7 min.", "r²SCAN+rVV10 single point, 9 runs: from 69 s (12 atoms, 624 k-points) to 3.0 min (48 atoms, 39 k-points, cell with vacuum) on 16 vCPUs, summing to 15 min.", "Together these used 7.6 vCPU-hours.", "These runs were for 5 cuts of its faces together."]}}